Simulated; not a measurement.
{"formula": "K3Ca2PdO6", "space_group": "C2/m", "property": "relaxed structure and formation energy", "method": {"name": "r²SCAN", "program": "dft", "known_error": "On oxides and halides in our tests, it missed measured formation enthalpies by 0.07 eV per atom and volumes by 1% on average. Its competing phases and elements may have used any of our builds. Put on one zero, their energies agreed within 0.13 meV per atom in nine of ten, but about one magnetic run in fifty ended in another state."}, "notes": ["A learned potential took the relaxation's first steps, and DFT finished it. No distortion of lower symmetry was looked for, except any that an order of spins or orbitals brings, so the crystal may be unstable against one.", "The hull is built from a list of measured and predicted phases of these elements, in the same method. Most of those were relaxed by a learned potential and then loosely by DFT, which in a few left the potential's cell as it was.", "In our tests the cohesive energies of 22 transition metals missed by 0.4 eV per atom on average, and a compound carries its elements' errors in proportion.", "The states at the Fermi level are averaged over about 0.1 eV.", "A label such as K1 counts that element's sites, in the structure's order.", "The formation energy is relative to bcc K, fcc Ca, fcc Pd (ferromagnetic in r²SCAN, unlike the real metal; the moments lower that metal by about 10 meV per Pd atom) and O₂ molecules.", "Our list of phases has no other structure of this formula, so none was compared.", "Without a U, r²SCAN can turn an insulating oxide or halide with moments into a metal.", "r²SCAN can give a metal moments that are too large, or that the real one lacks, and can choose the wrong order."], "values": {"formation_energy_eV_per_atom": -1.788, "energy_above_hull_meV_per_atom": 50, "cohesive_energy_eV_per_atom": 4.11, "band_gap_eV": 0.0, "states_at_fermi_level_per_eV_per_atom": 0.61, "unenhanced_sommerfeld_coefficient_mJ_per_K2_per_mol_of_atoms": 1.44, "density_g_per_cm3": 3.77, "volume_Å3_per_atom": 14.68, "magnetic_order": "ferromagnetic", "kind_of_order_is_decided_in_this_method": true, "net_moment_μB_per_formula_unit": 1.0, "dimensions_of_bonding": 3, "is_polar": false, "nearest_neighbours_Å": {"Pd–O": 2.04, "Ca–O": 2.35, "K–O": 2.63}, "neighbours": {"K1": "6 O (4 at 2.63 and 2 at 2.88 Å)", "K2": "6 O (4 at 2.64 and 2 at 2.87 Å)", "Ca": "6 O at 2.35 Å [CaO₆ octahedron, angles 74 to 99°]", "Pd": "6 O (4 at 2.04 and 2 at 2.05 Å) [PdO₆ octahedron]", "O1": "1 Pd at 2.05 Å, 2 Ca at 2.35 Å and 3 K (2 at 2.64 and 1 at 2.88 Å)", "O2": "1 Pd at 2.04 Å, 2 Ca at 2.35 Å and 3 K (1 at 2.63, 1 at 2.64 and 1 at 2.87 Å)"}, "shortest_distances_of_other_pairs_Å": {"K–K": 3.33, "Ca–Ca": 3.34, "Ca–Pd": 3.34, "K–Ca": 3.59, "K–Pd": 3.59}, "lowest_mixture_of_other_formulas": [{"formula": "K2PdO3", "space_group": "P6_3/mcm", "share_of_atoms": 0.5, "formation_energy_eV_per_atom": -1.136, "structure_is_from": "Alexandria"}, {"formula": "CaO", "space_group": "Fm-3m", "share_of_atoms": 0.333, "formation_energy_eV_per_atom": -3.219, "structure_is_from": "the Materials Project"}, {"formula": "K2O2", "space_group": "Cmce", "share_of_atoms": 0.167, "formation_energy_eV_per_atom": -1.18, "structure_is_from": "the Materials Project"}], "energy_above_that_mixture_meV_per_atom": 50}, "structure": {"cell": {"a": 5.798, "b": 10.025, "c": 6.365, "beta": 107.82}, "sites": [["K", "2a", 0, 0, 0], ["K", "4g", 0, 0.3321, 0], ["Ca", "4h", 0, 0.1664, 0.5], ["Pd", "2d", 0, 0.5, 0.5], ["O", "4i", 0.2694, 0, 0.6878], ["O", "8j", 0.2092, 0.3534, 0.687]], "relaxed_in": "r²SCAN", "before_relaxation": {"source": "a calculated one from the Alexandria database", "space_group": "C2/m", "cell": {"a": 5.879, "b": 10.174, "c": 6.439, "beta": 107.83}, "sites": [["K", "2a", 0, 0, 0], ["K", "4g", 0, 0.3337, 0], ["Ca", "4h", 0, 0.1666, 0.5], ["Pd", "2d", 0, 0.5, 0.5], ["O", "4i", 0.2672, 0, 0.6874], ["O", "8j", 0.2106, 0.3522, 0.6878]]}}, "notes_on_the_results": {"notes": ["Through its 6 O, Ca shares edges with 3 Ca and 3 Pd. Through its 6 O, Pd shares edges with 6 Ca. That count leaves out K.", "Its Fermi level lies about 0.2 eV below a gap of about 2.0 eV, with 1 hole between them for every 12 atoms."]}, "run_times": {"relaxation_and_ground_state": ["The learned potential PET-MAD, first guess at the structure, which DFT may not use (12 atoms): 12 s on 4 vCPUs (AMD EPYC).", "r²SCAN single point, 6 runs (12 atoms): from 13 s (5×5×5 k-mesh, light settings) to 27 s (128 k-points, spin-polarised, light settings) on 4 vCPUs (Intel Xeon), summing to 2.1 min.", "r²SCAN single point, 12 runs (spin-polarised): from 6 s (12 atoms, 144 k-points, light settings) to 4.6 min (48 atoms, 192 k-points) on 16 vCPUs (Intel Xeon), summing to 9.6 min.", "r²SCAN relaxation, 2 runs (spin-polarised, 4 steps): 29 s (12 atoms, 240 k-points) and 12 min (48 atoms, 192 k-points) on 16 vCPUs (Intel Xeon).", "r²SCAN single point with band energies, 2 runs (12 atoms, 768 k-points, spin-polarised): 48 s (bands at 15 k-points) and 53 s (bands at 376 k-points) on 16 vCPUs (Intel Xeon).", "Together these used 6.4 vCPU-hours."]}}